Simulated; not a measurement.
{"formula": "Y2NiMnO6", "space_group": "C2/m", "property": "effective masses", "method": {"name": "r²SCAN+U without spin–orbit coupling or phonons, as the bare bands' conductivity masses, averaged over each edge's carriers at 300 K", "program": "The DFT code and BoltzTraP2 26.3.1", "known_error": "We have no test on magnets, whose masses depend strongly on the functional and the U."}, "notes": ["A carrier's mass is the harmonic mean over directions.", "The distance to the next band is the least at one k-point, among the states within 0.1 eV of the edge.", "A density-of-states mass is that of one band with both spins which would hold as many carriers.", "The moments are held in their order, which a real crystal may have lost at 300 K. Another order, even of nearly the same energy, can halve or double a heavy mass.", "These masses can depend strongly on the U, and with the same U two codes differed by a quarter in one of our tests. Real carriers in such a crystal may hop as small polarons, which are left out.", "Coordinates of k are in the reciprocal axes of the conventional cell.", "The remaining notes are on the crystal's structure and ground state.", "In our tests on oxides, the gap in r²SCAN with a U missed measured ones by 0.5 eV on average, and was about as often too wide as too narrow.", "r²SCAN+U can choose the wrong magnetic order, or give one to a crystal that really has none."], "caution": "The crystal's structure or ground state is in some doubt; see the notes after the results.", "values": {"electron_mass_mₑ": 2.0, "electron_masses_by_direction_mₑ": {"along b": 1.6, "at 11° from [10−1]": 2.0, "at 24° from [101]": 2.6}, "electron_density_of_states_mass_mₑ": 1.9, "effective_density_of_conduction_states_at_300_K_per_cm3": 6.5e+19, "conduction_bottom_at": "near k = (0.84, 0, −0.01)", "distance_to_the_next_conduction_band_of_its_spin_eV": 0.92, "distance_to_the_conduction_bottom_of_the_other_spin_eV": 0.76, "hole_mass_mₑ": 0.89, "hole_masses_by_direction_mₑ": {"along b": 0.59, "at 4° from c": 0.63, "at 4° from the normal to the bc plane": 11}, "hole_density_of_states_mass_mₑ": 0.91, "effective_density_of_valence_states_at_300_K_per_cm3": 2.2e+19, "valence_top_at": "zone-boundary point k = (1, 0, −0.5)", "distance_to_the_next_valence_band_of_its_spin_eV": 0.4, "distance_to_the_valence_top_of_the_other_spin_eV": 0.69}, "structure": {"cell": {"a": 9.28, "b": 5.295, "c": 5.368, "beta": 124.45}, "sites": [["Y", "4i", 0.2493, 0, 0.7291], ["Ni", "2a", 0, 0, 0], ["Mn", "2d", 0, 0.5, 0.5], ["O", "4i", 0.2619, 0, 0.1553], ["O", "8j", 0.0618, 0.2545, 0.3211]], "relaxed_in": "r²SCAN+U (U = 2.4 eV on Ni and 1.7 eV on Mn)", "starting_structure": "a calculated one from the Alexandria database"}, "ground_state": {"method": "r²SCAN+U", "program": "dft", "energy_above_hull_meV_per_atom": 54, "magnetic_order": "ferromagnetic"}, "notes_on_the_results": {"notes": ["The remaining notes are on the crystal's structure and ground state.", "The crystal lies 54 meV per atom above another structure of this formula, one from the Materials Project in space group P2_1/c."]}, "run_times": {"this_property": ["r²SCAN+U single point with band energies, 6 runs (10 atoms, 384 k-points, spin-polarised): from 11 s (bands at 1 k-point) to 23 s (bands at 320 k-points) on 16 vCPUs (AMD EPYC), summing to 1.7 min.", "BoltzTraP2, band interpolation and Boltzmann transport (10 atoms, 4 bands, 639 irreducible k-points): 10 s on 4 vCPUs (Intel Xeon).", "Together these used 28 vCPU-minutes."]}}